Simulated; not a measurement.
{"formula": "Si3N4", "space_group": "P31c", "property": "point defect", "of": {"defect": "Re on Si's site", "site": ["Si", "6c", 0.082, 0.5125, 0]}, "method": {"name": "HSE06 supercell at one k-point, with the atoms relaxed from where r²SCAN left them after a search in PBEsol, and corrected for its size, with r²SCAN's changes of energy in a larger supercell of 168 atoms", "program": "VASP 6.6.1, with our DFT code for the band gap and the permittivities, and pydefect 0.10.1 for the correction", "known_error": "Twelve levels of V to Ni in five semiconductors, none an oxide or halide, lay 0.2 eV too near the valence band on average and up to 0.75; those tests had no larger supercell, no relaxation in the hybrid and no 4d or 5d guest. This method failed a later check on impurities of many sorts, though it would have passed without the cases in Ge. It missed 11 of 52 measured levels, and we allowed at most a fifth. With each missed one put at a band edge, it was off by 17% of the gap on average, and a guess of mid-gap by 24%. That leaves out 54 more, which it hadn't settled or hadn't been run for. Of the 33 in hosts other than Ge it missed 2, and was off by 9%, against that guess's 24%."}, "notes": ["An element's sites are numbered in the order in which the structure lists them.", "Spin–orbit coupling is left out, though it is strong in the 5d shell of Re, so any level or spin that involves that shell is less sure.", "The remaining notes are on the crystal's structure and ground state.", "The gap in r²SCAN is typically 20 to 30% too narrow, by our tests."], "caution": "Some of these results are doubtful; see the notes after them.", "structure": {"cell": {"a": 7.752, "c": 5.62}, "sites": [["Si", "6c", 0.082, 0.5125, 0], ["Si", "6c", 0.0863, 0.8329, 0.2921], ["N", "2a", 0, 0, 0.2927], ["N", "2b", "1/3", "2/3", 0.9444], ["N", "6c", 0.0034, 0.6852, 0.0386], ["N", "6c", 0.0455, 0.3902, 0.2727]], "relaxed_in": "r²SCAN", "starting_structure": "a calculated one from the Materials Project"}, "values": {"stable_charges": null, "transition_levels": null}, "ground_state": {"method": "r²SCAN", "program": "our DFT code", "energy_above_hull_meV_per_atom": 0, "magnetic_order": "none"}, "notes_on_the_results": {"notes": ["Charges from +3 to −3 were calculated, in a supercell of 84 atoms whose images lie 9.6 Å apart. There, at one mean-value k-point, away from Γ, VASP relaxed 82 defect structures with PBEsol, and then, with r²SCAN, the best at each charge that the defect held. A relaxation stops, often at its first step in the second functional, once it is predicted to gain under 4 meV more in the first or 8 meV in the second, and that gain is counted. One that runs out of steps may have up to 50 meV left. The size correction (after Kumagai and Oba) uses a static permittivity of 7.6 to 7.8 by axis. Each of two sites of Si had its own search through the charges. The numbers here are for the site Si1, on which the defect costs least in r²SCAN, to within 0.05 eV, at a charge of 0.", "VASP then relaxed the perfect cell and seven of the defect's structures in HSE06, on the same lattice. The perfect cell's atoms moved by up to 0.01 Å, which gained 0.00 eV, and the defect's structures were given the same moves beforehand. The valence-band top is the perfect cell's highest level, moved by r²SCAN's step from its k-point to the true top, and the gap of 6.1 eV is HSE06's by our DFT code.", "With r²SCAN, VASP also relaxed the states that are stable or nearly so in a larger supercell, of 168 atoms whose images lie 13.4 Å apart, and corrected them likewise. That changed their energies by −0.08 eV at +3, −0.02 eV at +2, −0.02 eV at +1, −0.03 eV at 0, −0.07 eV at −1, −0.09 eV at −2 and −0.16 eV at −3. HSE06 wasn't run in that cell, and its energies at those charges are given the same changes.", "Its levels in HSE06 aren't settled, since not every run finished soundly.", "Counting from the valence-band top, the study from r²SCAN's energies, in the same gap, has (+2/+1) at 0.72 eV; (+1/0) at 2.60 eV; (0/−1) at 3.70 eV; (−1/−3) at 5.03 eV.", "These further numbers aren't settled. By HSE06's own states, at +3 and +2, the charge is +2 throughout the gap.", "Another form of this crystal is 3 meV per atom lower, so this one may be unstable to a distortion that this supercell can't hold.", "This defect has settled charges or levels only in r²SCAN, so no other functional confirms them.", "Across a series of dopants on Si's site in this crystal, r²SCAN, HSE06 and DD-RSH-CAM mostly agree on the trend of the levels that all three give as values. Among 11 dopants, 38 pairs of those levels have the same charges and lie at least 5% of the gap apart in some functional, and all three put 37 of these pairs in the same order. That leaves out any level that one of them doesn't settle, on which they may agree less. On whether a dopant can turn positive, negative, both or neither anywhere in the gap, they agree for 6 of the 7 whose stable charges all three give."]}, "run_times": {"this_property": ["Our DFT code, r²SCAN single point (28 atoms, 36 k-points): 8 s on 4 vCPUs (AMD EPYC).", "Our DFT code, HSE06 single point with band energies (28 atoms, 24 k-points, bands at 1 k-point): 51 s on 16 vCPUs (AMD EPYC).", "Our DFT code, r²SCAN single point with band energies (28 atoms, 80 k-points, bands at 4 k-points): 10 s on 4 vCPUs (AMD EPYC).", "Our DFT code, r²SCAN DFPT Γ-point phonons, permittivity and Born charges with their ground state (28 atoms, 36 k-points, further k-points of its own for the field's response): 52 s on 16 vCPUs (AMD EPYC).", "pydefect, finite-size charge corrections, 98 runs: 2 to 4 s each on 4 vCPUs, summing to 3.5 min.", "Its runs, timed or not, include those on the perfect crystal, and the semilocal search for the defect's structures."]}}